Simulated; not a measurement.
{"material": "Hf on AlP(110)", "family": "semiconductors under one contact", "design": {"semiconductor": "AlP", "face": "(110)", "contact": "Hf"}, "name": "Hf on AlP(110)", "semiconductor": "AlP", "semiconductor_face": "(110)", "contact": "Hf", "contact_structure": "hcp", "contact_space_group": "P6_3/mmc", "spin": "none, so any magnetic order is left out", "terminating_element": null, "segregated_element": null, "method": "Periodic cells of alternating semiconductor and contact, each with two interfaces and its own orientation of the contact, which takes the strain. The learned potential PET-MAD chose each cell's endings and arrangement. Our DFT code then relaxed all but the semiconductor's middle in r²SCAN (PAW, 480 eV). A barrier joins r²SCAN's Fermi level to the bulk's HSE06 band edges through the electrostatic potential in that middle, with spin–orbit coupling in the valence edge. It and the interface energy are means of the cell's two interfaces. The interface energy is against the bulk semiconductor and the strained contact, whose strain energy is the learned potential's, at the chemical potentials given, which are in the middle of any range that is left free, and against the pure element for any added atoms. That with no reservoir has each cell at the potentials that favour it least, of those that the two crystals allow. A relaxation has settled once its forces are under 0.12 eV/Å and the next step promises under 0.03 eV, or once they are under 0.35 eV/Å and two steps have gained under 0.03 eV.", "check_against_measurements": {"summary": "The calculated electron barriers were compared with 84 published values, for cleanly laid metals and a few silicides on 16 semiconductors, and their difference between two semiconductors under one contact was 0.42 eV off (root mean square), or 0.38 eV without two partly finished cases. Diamond, SiC, GaN and ZnO were then set aside, as their barriers had been 0.6 to 1.2 eV off in separate checks of changing the contact, and on the other eleven it was 0.30 eV off, against 0.58 eV for predicting none, with barriers that were 0.16 eV too low on average, and nearly 0.4 eV on ZnS, ZnTe and CdTe. The difference between two contacts on one III–V crystal was worse than predicting none, and so was that between two nitrides or other such compounds on Si or Ge. On Ge, counting a later comparison, six of the seven contacts that were calculated under 0.35 eV measure 0.49 to 0.60. The ordered alloys, InAs, GaSb, AlSb, AlP, BP, BAs, BeTe, CdSe, the polar faces of CdS, compound contacts on any of these but Si and Ge, hole barriers, interface energies and the effect of changing the face are unchecked.", "properties": {"electron barrier": {"bar": "missed, with an error in a change of 0.42 eV, against a bar of 0.40 and 1.50 for predicting no change, once two partly finished cases are counted", "least_change_taken_as_resolved": "0.45 eV"}}, "failed": {"a barrier's change between two contacts on one III–V crystal": "an error in a change of 0.22 eV, against a bar of 0.40 and 0.17 for predicting no change", "a barrier's change between two nitrides or other such compounds on Si or Ge": "an error in a change of 0.36 eV, against a bar of 0.40 and 0.26 for predicting no change"}}, "notes": ["every interface is clean and at 0 K; the search lets the outer 3 to 4 Å of each crystal mix, which for a reactive metal can take up most or all of the contact, as that may be only 11 Å thick", "the search is short and can miss the lowest arrangement, and the barriers have no image lowering or band bending", "the k-mesh is shifted to leave out the zone's centre, so states at a band's very edge aren't sampled; a negative barrier means that the Fermi level lies in the band, and its size is rough", "VASP supplied the band edges' small steps from the k-mesh to the true extrema, and the spin–orbit shift"], "caution": "Some of these results are doubtful; see the notes after them.", "electron_barrier_eV": 0.41, "hole_barrier_eV": 1.85, "hse06_band_gap_eV": 2.26, "interface_energy_J_per_m2": -0.18, "interface_energy_with_no_reservoir_J_per_m2": 0.2, "values_are": "means over the cells", "cells_without_a_result": 0, "barrier_standard_error_eV": 0.07, "barrier_standard_error_is": "from the 0.14 eV by which such a contact's cells usually scatter", "chemical_potentials_against_the_elements_eV": {"Al": -0.75, "P": -0.75, "Hf": 0.0}, "cells": [{"contact_face": "(0001)", "contact_strains_percent": [-1.2, -3.2], "area_angstrom2": 84.7, "formula": "Al47Hf69P52", "electron_barrier_eV": 0.31, "hole_barrier_eV": 1.95, "interface_energy_J_per_m2": -0.06, "rough_electron_barriers_at_the_semiconductors_upper_and_lower_faces_from_the_field_in_its_middle_eV": [0.17, 0.45], "k_mesh": [6, 2, 1], "largest_force_eV_per_angstrom": 0.103, "relaxation_settled": true, "thickest_mixed_layer_angstrom": 2.3, "contact_atoms": 69, "contact_atoms_over_3.6_angstrom_from_the_semiconductors": 41, "structure_from_the_learned_potential": {"lattice_angstrom": [[0.0, 5.472, 0.0], [-15.477, 0.0, 0.0], [1.196, -2.151, 41.238]], "species": ["Hf", "Hf", "Hf", "Hf", "Hf", "Hf", "Hf", "Hf", "Hf", "Hf", "P", "P", "P", "Hf", "Hf", "Hf", "Hf", "Hf", "Hf", "P", "Hf", "P", "Al", "P", "P", "Al", "P", "Al", "Al", "Al", "Al", "Al", "Al", "P", "P", "P", "P", "Al", "P", "Al", "P", "Al", "P", "Al", "P", "Al", "P", "Al", "P", "Al", "P", "Al", "P", "Al", "P", "Al", "P", "Al", "P", "Al", "P", "Al", "P", "Al", "P", "Al", "P", "Al", "P", "Al", "P", "Al", "P", "Al", "P", "Al", "P", "Al", "P", "Al", "P", "Al", "P", "Al", "P", "Al", "P", "Al", "P", "Al", "P", "Al", "P", "P", "P", "P", "P", "Al", "Al", "Al", "Al", "Al", "Al", "Al", "Al", "P", "P", "P", "P", "Hf", "Hf", "Al", "Al", "Al", "P", "P", "P", "P", "Hf", "Hf", "Hf", "Hf", "Hf", "Hf", "Hf", "Hf", "Hf", "Hf", "Hf", "Hf", "Hf", "Hf", "Hf", "Hf", "Hf", "Hf", "Hf", "Hf", "Hf", "Hf", "Hf", "Hf", "Hf", "Hf", "Hf", "Hf", "Hf", "Hf", "Hf", "Hf", "Hf", "Hf", "Hf", "Hf", "Hf", "Hf", "Hf", "Hf", "Hf", "Hf", "Hf", "Hf", "Hf", "Hf", "Hf", "Hf", "Hf", "Hf"], "cartesian_positions_angstrom": [[-5.42, 4.409, -14.81], [-2.461, 4.439, -14.785], [-14.935, 4.185, -14.563], [-6.996, 1.566, -14.6], [-11.945, 4.389, -13.185], [-0.68, 1.42, -14.648], [-13.154, 1.763, -14.35], [-10.117, 1.815, -14.166], [-3.748, 1.581, -14.231], [-8.543, 4.556, -13.838], [-5.606, 2.774, -12.757], [-14.467, 0.307, -12.562], [-1.719, 2.928, -12.797], [-5.42, 5.547, -12.05], [-1.79, 0.126, -11.987], [-8.077, 1.861, -11.798], [-11.776, 1.645, -11.532], [-14.818, 2.929, -11.69], [-10.122, 4.348, -10.62], [-7.727, 4.527, -11.362], [-3.643, 2.882, -11.094], [-9.732, 1.576, -9.759], [-12.866, 4.614, -10.394], [-13.687, 1.494, -9.73], [-5.723, 1.505, -9.748], [-15.401, 5.214, -9.764], [-1.894, 1.428, -9.686], [-3.762, 5.416, -9.7], [-7.675, 5.711, -9.348], [-9.764, 2.752, -7.698], [-5.78, 2.765, -7.724], [-13.519, 2.729, -7.739], [-1.857, 2.715, -7.69], [-11.615, 4.185, -8.02], [-7.759, 4.104, -7.65], [-3.823, 4.063, -7.745], [-15.458, 4.11, -7.657], [-11.625, -0.043, -5.897], [-13.515, 1.368, -5.81], [-7.744, 0.03, -5.746], [-9.703, 1.358, -5.807], [-3.858, -0.008, -5.793], [-5.797, 1.366, -5.821], [0.017, 0.016, -5.767], [-1.933, 1.346, -5.787], [-9.673, 2.736, -3.869], [-11.608, 4.104, -3.869], [-5.804, 2.736, -3.869], [-7.738, 4.104, -3.869], [-1.935, 2.736, -3.869], [-3.869, 4.104, -3.869], [-13.542, 2.736, -3.869], [0.0, 4.104, -3.869], [-7.738, 0.0, -1.935], [-9.673, 1.368, -1.935], [-3.869, 0.0, -1.935], [-5.804, 1.368, -1.935], [0.0, 0.0, -1.935], [-1.935, 1.368, -1.935], [-11.608, 0.0, -1.935], [-13.542, 1.368, -1.935], [-5.804, 2.736, 0.0], [-7.738, 4.104, 0.0], [-1.935, 2.736, 0.0], [-3.869, 4.104, 0.0], [-13.542, 2.736, 0.0], [0.0, 4.104, 0.0], [-9.673, 2.736, 0.0], [-11.608, 4.104, 0.0], [-3.869, 0.0, 1.935], [-5.804, 1.368, 1.935], [0.0, 0.0, 1.935], [-1.935, 1.368, 1.935], [-11.608, 0.0, 1.935], [-13.542, 1.368, 1.935], [-7.738, 0.0, 1.935], [-9.673, 1.368, 1.935], [-1.935, 2.736, 3.869], [-3.869, 4.104, 3.869], [-13.542, 2.736, 3.869], [0.0, 4.104, 3.869], [-9.673, 2.736, 3.869], [-11.608, 4.104, 3.869], [-5.804, 2.736, 3.869], [-7.738, 4.104, 3.869], [0.001, 0.003, 5.787], [-1.936, 1.354, 5.803], [-11.615, 0.002, 5.79], [-13.544, 1.376, 5.815], [-7.746, -0.014, 5.794], [-9.678, 1.354, 5.808], [-3.871, -0.011, 5.791], [-5.809, 1.336, 5.792], [-3.889, 4.019, 7.723], [-7.738, 4.021, 7.732], [-11.602, 4.144, 7.769], [-0.015, 4.145, 7.762], [-13.547, 2.8, 7.697], [-9.705, 2.717, 7.72], [-1.916, 2.724, 7.708], [-5.814, 2.617, 7.743], [-11.635, 5.553, 9.683], [-15.462, 5.563, 9.669], [-3.872, 5.212, 9.726], [-7.754, 5.207, 9.742], [-13.545, 1.53, 9.674], [-5.816, 1.208, 9.678], [-9.606, 1.388, 9.698], [-2.019, 1.391, 9.679], [-4.073, 2.001, 11.518], [-7.555, 1.99, 11.541], [-13.546, 2.903, 11.648], [-10.476, 2.382, 11.746], [-1.147, 2.402, 11.718], [-11.656, 4.543, 11.811], [-15.429, 4.54, 11.786], [-3.855, 4.565, 12.054], [-7.76, 4.555, 12.075], [-13.552, 0.308, 13.493], [-5.82, 3.274, 13.7], [-10.398, 0.418, 13.858], [-1.25, 0.41, 13.796], [-2.755, 3.098, 14.031], [-8.892, 3.112, 14.066], [-12.024, 2.974, 14.049], [-15.081, 2.961, 14.028], [-4.318, 0.561, 14.134], [-7.35, 0.558, 14.17], [-12.025, 4.947, 16.346], [-15.081, 4.959, 16.295], [-8.956, 4.949, 16.571], [-2.69, 4.964, 16.495], [-5.83, 4.927, 16.552], [-10.426, 2.172, 16.573], [-1.208, 2.177, 16.503], [-13.544, 2.144, 16.531], [-4.324, 2.263, 16.584], [-7.347, 2.254, 16.638], [-1.14, 0.39, 19.008], [-15.086, 3.144, 19.033], [-4.266, 0.408, 19.075], [-2.723, 3.139, 19.065], [-7.387, 0.417, 19.146], [-5.84, 3.153, 19.129], [-10.474, 0.419, 19.132], [-8.928, 3.15, 19.2], [-13.538, 0.378, 18.998], [-11.977, 3.147, 19.108], [-1.156, 2.185, 21.547], [-15.088, 4.947, 21.549], [-4.296, 2.209, 21.6], [-2.708, 4.96, 21.582], [-7.415, 2.191, 21.749], [-5.828, 4.961, 21.644], [-10.442, 2.191, 21.84], [-8.914, 4.904, 21.763], [-13.498, 2.186, 21.602], [-11.989, 4.906, 21.656], [-1.155, 0.366, 24.146], [-15.051, 3.101, 24.044], [-4.236, 0.356, 24.138], [-2.726, 3.181, 24.037], [-7.389, 0.434, 24.291], [-5.9, 3.125, 24.161], [-10.441, 0.416, 24.328], [-8.929, 3.175, 24.636], [-13.512, 0.369, 24.134], [-11.983, 3.149, 24.382]]}, "structure_relaxed_in_r2scan": {"lattice_angstrom": [[0.0, 5.472, 0.0], [-15.477, 0.0, 0.0], [1.14, -2.108, 41.272]], "species": ["Hf", "Hf", "Hf", "Hf", "Hf", "Hf", "Hf", "Hf", "Hf", "Hf", "P", "P", "P", "Hf", "Hf", "Hf", "Hf", "Hf", "Hf", "P", "Hf", "P", "Al", "P", "P", "Al", "P", "Al", "Al", "Al", "Al", "Al", "Al", "P", "P", "P", "P", "Al", "P", "Al", "P", "Al", "P", "Al", "P", "Al", "P", "Al", "P", "Al", "P", "Al", "P", "Al", "P", "Al", "P", "Al", "P", "Al", "P", "Al", "P", "Al", "P", "Al", "P", "Al", "P", "Al", "P", "Al", "P", "Al", "P", "Al", "P", "Al", "P", "Al", "P", "Al", "P", "Al", "P", "Al", "P", "Al", "P", "Al", "P", "Al", "P", "P", "P", "P", "P", "Al", "Al", "Al", "Al", "Al", "Al", "Al", "Al", "P", "P", "P", "P", "Hf", "Hf", "Al", "Al", "Al", "P", "P", "P", "P", "Hf", "Hf", "Hf", "Hf", "Hf", "Hf", "Hf", "Hf", "Hf", "Hf", "Hf", "Hf", "Hf", "Hf", "Hf", "Hf", "Hf", "Hf", "Hf", "Hf", "Hf", "Hf", "Hf", "Hf", "Hf", "Hf", "Hf", "Hf", "Hf", "Hf", "Hf", "Hf", "Hf", "Hf", "Hf", "Hf", "Hf", "Hf", "Hf", "Hf", "Hf", "Hf", "Hf", "Hf", "Hf", "Hf", "Hf", "Hf", "Hf", "Hf"], "cartesian_positions_angstrom": [[-5.328, 4.409, -14.784], [-2.386, 4.418, -14.768], [-14.842, 4.22, -14.613], [-6.936, 1.555, -14.584], [-11.955, 4.396, -13.14], [-0.67, 1.455, -14.636], [-13.104, 1.812, -14.358], [-10.096, 1.808, -14.213], [-3.712, 1.552, -14.178], [-8.544, 4.561, -13.846], [-5.612, 2.811, -12.74], [-14.401, 0.338, -12.589], [-1.738, 2.917, -12.747], [-5.454, 5.566, -12.043], [-1.79, 0.124, -11.966], [-8.048, 1.896, -11.808], [-11.759, 1.643, -11.545], [-14.791, 2.919, -11.73], [-10.102, 4.306, -10.488], [-7.753, 4.52, -11.399], [-3.662, 2.846, -11.08], [-9.727, 1.554, -9.778], [-12.879, 4.604, -10.399], [-13.718, 1.483, -9.753], [-5.723, 1.494, -9.72], [-15.414, 5.161, -9.774], [-1.907, 1.386, -9.654], [-3.781, 5.383, -9.698], [-7.671, 5.694, -9.389], [-9.78, 2.726, -7.716], [-5.789, 2.779, -7.733], [-13.543, 2.708, -7.768], [-1.874, 2.702, -7.704], [-11.64, 4.173, -8.007], [-7.792, 4.098, -7.682], [-3.83, 4.066, -7.721], [-15.472, 4.094, -7.652], [-11.634, -0.044, -5.909], [-13.523, 1.368, -5.805], [-7.748, 0.024, -5.773], [-9.707, 1.355, -5.804], [-3.859, -0.002, -5.803], [-5.805, 1.371, -5.818], [0.007, 0.013, -5.782], [-1.936, 1.352, -5.772], [-9.673, 2.736, -3.869], [-11.608, 4.104, -3.869], [-5.804, 2.736, -3.869], [-7.738, 4.104, -3.869], [-1.935, 2.736, -3.869], [-3.869, 4.104, -3.869], [-13.542, 2.736, -3.869], [0.0, 4.104, -3.869], [-7.738, 0.0, -1.935], [-9.673, 1.368, -1.935], [-3.869, 0.0, -1.935], [-5.804, 1.368, -1.935], [0.0, 0.0, -1.935], [-1.935, 1.368, -1.935], [-11.608, 0.0, -1.935], [-13.542, 1.368, -1.935], [-5.804, 2.736, 0.0], [-7.738, 4.104, 0.0], [-1.935, 2.736, 0.0], [-3.869, 4.104, 0.0], [-13.542, 2.736, 0.0], [0.0, 4.104, 0.0], [-9.673, 2.736, 0.0], [-11.608, 4.104, 0.0], [-3.869, 0.0, 1.935], [-5.804, 1.368, 1.935], [0.0, 0.0, 1.935], [-1.935, 1.368, 1.935], [-11.608, 0.0, 1.935], [-13.542, 1.368, 1.935], [-7.738, 0.0, 1.935], [-9.673, 1.368, 1.935], [-1.935, 2.736, 3.869], [-3.869, 4.104, 3.869], [-13.542, 2.736, 3.869], [0.0, 4.104, 3.869], [-9.673, 2.736, 3.869], [-11.608, 4.104, 3.869], [-5.804, 2.736, 3.869], [-7.738, 4.104, 3.869], [0.004, 0.008, 5.802], [-1.934, 1.362, 5.801], [-11.612, 0.007, 5.806], [-13.542, 1.388, 5.812], [-7.744, -0.012, 5.809], [-9.676, 1.363, 5.805], [-3.868, -0.01, 5.807], [-5.807, 1.34, 5.782], [-3.878, 4.024, 7.719], [-7.739, 4.026, 7.725], [-11.598, 4.154, 7.774], [-0.011, 4.153, 7.766], [-13.543, 2.804, 7.717], [-9.703, 2.723, 7.739], [-1.909, 2.727, 7.729], [-5.81, 2.632, 7.746], [-11.631, 5.562, 9.702], [-15.457, 5.564, 9.688], [-3.888, 5.2, 9.731], [-7.734, 5.194, 9.743], [-13.544, 1.514, 9.669], [-5.812, 1.212, 9.637], [-9.618, 1.403, 9.713], [-1.994, 1.405, 9.699], [-4.066, 1.947, 11.536], [-7.548, 1.925, 11.567], [-13.54, 2.864, 11.665], [-10.431, 2.428, 11.767], [-1.175, 2.435, 11.744], [-11.664, 4.522, 11.8], [-15.412, 4.516, 11.778], [-3.875, 4.54, 12.056], [-7.741, 4.531, 12.073], [-13.553, 0.277, 13.541], [-5.813, 3.263, 13.682], [-10.386, 0.405, 13.852], [-1.258, 0.396, 13.791], [-2.791, 3.08, 14.055], [-8.842, 3.097, 14.086], [-12.0, 2.958, 14.06], [-15.095, 2.952, 14.049], [-4.32, 0.542, 14.123], [-7.361, 0.522, 14.165], [-12.033, 4.955, 16.277], [-15.106, 4.981, 16.246], [-8.97, 4.959, 16.605], [-2.687, 4.98, 16.506], [-5.837, 4.943, 16.533], [-10.417, 2.16, 16.578], [-1.228, 2.164, 16.504], [-13.528, 2.11, 16.482], [-4.345, 2.293, 16.572], [-7.339, 2.291, 16.613], [-1.134, 0.392, 19.022], [-15.075, 3.136, 19.029], [-4.268, 0.389, 19.093], [-2.716, 3.134, 19.092], [-7.383, 0.416, 19.161], [-5.848, 3.159, 19.142], [-10.475, 0.426, 19.147], [-8.923, 3.14, 19.222], [-13.54, 0.376, 18.992], [-11.964, 3.136, 19.126], [-1.145, 2.212, 21.58], [-15.083, 4.985, 21.567], [-4.293, 2.236, 21.619], [-2.691, 4.995, 21.618], [-7.401, 2.226, 21.788], [-5.821, 4.98, 21.657], [-10.438, 2.229, 21.872], [-8.917, 4.948, 21.792], [-13.484, 2.222, 21.6], [-11.986, 4.949, 21.66], [-1.179, 0.392, 24.23], [-15.05, 3.099, 24.068], [-4.224, 0.368, 24.203], [-2.707, 3.227, 24.111], [-7.389, 0.435, 24.321], [-5.891, 3.111, 24.243], [-10.433, 0.462, 24.39], [-8.92, 3.218, 24.669], [-13.505, 0.38, 24.165], [-11.952, 3.203, 24.433]]}}, {"contact_face": "(10-10)", "contact_strains_percent": [4.8, -6.0], "area_angstrom2": 63.5, "formula": "Al37Hf41P42", "electron_barrier_eV": 0.55, "hole_barrier_eV": 1.71, "interface_energy_J_per_m2": -0.53, "rough_electron_barriers_at_the_semiconductors_upper_and_lower_faces_from_the_field_in_its_middle_eV": [0.71, 0.38], "k_mesh": [4, 4, 1], "largest_force_eV_per_angstrom": 0.052, "relaxation_settled": true, "thickest_mixed_layer_angstrom": 3.2, "contact_atoms": 41, "contact_atoms_over_3.6_angstrom_from_the_semiconductors": 17, "structure_from_the_learned_potential": {"lattice_angstrom": [[3.869, 5.472, 0.0], [-7.738, 5.472, 0.0], [-1.038, -1.691, 38.747]], "species": ["Hf", "Hf", "Hf", "Hf", "Hf", "Hf", "Hf", "Hf", "Hf", "Hf", "Hf", "Hf", "P", "Al", "P", "P", "Hf", "P", "P", "Al", "P", "Al", "Al", "Al", "Al", "Al", "P", "P", "P", "Al", "P", "Al", "P", "Al", "P", "Al", "P", "Al", "P", "Al", "P", "Al", "P", "Al", "P", "Al", "P", "Al", "P", "Al", "P", "Al", "P", "Al", "P", "Al", "P", "Al", "P", "Al", "P", "Al", "P", "Al", "P", "Al", "P", "Al", "P", "Al", "P", "P", "P", "P", "Al", "Al", "Al", "Al", "Al", "P", "Al", "P", "P", "P", "Al", "Al", "P", "Hf", "Al", "Hf", "P", "Hf", "Hf", "Hf", "Hf", "Hf", "Hf", "P", "P", "P", "Hf", "Hf", "Hf", "Hf", "Hf", "Hf", "Hf", "Hf", "Hf", "Hf", "Hf", "Hf", "Hf", "Hf", "Hf", "Hf", "Hf", "Hf", "Hf", "Hf"], "cartesian_positions_angstrom": [[-2.748, 4.41, -15.993], [-4.79, 9.777, -15.995], [-6.357, 7.267, -15.772], [-0.867, 6.769, -15.685], [-0.734, 3.277, -14.114], [-3.033, 8.357, -13.941], [-4.454, 5.69, -13.841], [1.291, 5.507, -13.67], [-7.437, 5.832, -13.633], [-3.762, 2.85, -13.477], [-1.622, 6.169, -12.444], [-5.909, 7.896, -12.271], [-0.001, 4.196, -11.691], [-1.397, 2.089, -11.728], [-4.398, 9.859, -11.756], [-3.373, 4.473, -11.592], [-1.916, 9.378, -11.326], [-5.866, 6.782, -9.837], [-1.888, 7.063, -9.816], [-0.018, 5.524, -9.684], [1.923, 6.862, -9.568], [-3.799, 5.648, -9.58], [-3.963, 10.918, -9.572], [-5.842, 8.122, -7.812], [-1.874, 8.241, -7.727], [-1.925, 2.789, -7.678], [0.01, 4.119, -7.778], [-3.831, 4.174, -7.72], [-3.889, 9.486, -7.721], [-3.869, 5.506, -5.766], [-1.908, 6.84, -5.824], [-7.747, 5.447, -5.798], [-5.828, 6.832, -5.828], [0.019, 5.463, -5.8], [-1.925, 1.362, -5.802], [-1.935, 8.208, -3.869], [-3.869, 4.104, -3.869], [1.935, 2.736, -3.869], [-3.869, 9.576, -3.869], [-1.935, 2.736, -3.869], [0.0, 4.104, -3.869], [-3.869, 5.472, -1.935], [-1.935, 6.84, -1.935], [-7.738, 5.472, -1.935], [-5.804, 6.84, -1.935], [0.0, 5.472, -1.935], [-1.935, 1.368, -1.935], [-1.935, 8.208, 0.0], [-3.869, 4.104, 0.0], [-5.804, 8.208, 0.0], [-3.869, 9.576, 0.0], [-1.935, 2.736, 0.0], [0.0, 4.104, 0.0], [-3.869, 5.472, 1.935], [-1.935, 6.84, 1.935], [-7.738, 5.472, 1.935], [-5.804, 6.84, 1.935], [0.0, 5.472, 1.935], [-1.935, 1.368, 1.935], [-1.935, 8.208, 3.869], [-3.869, 4.104, 3.869], [-5.804, 8.208, 3.869], [-3.869, 9.576, 3.869], [-1.935, 2.736, 3.869], [0.0, 4.104, 3.869], [-3.869, 5.458, 5.84], [-1.934, 6.849, 5.852], [-7.746, 5.477, 5.773], [-5.806, 6.819, 5.788], [-0.004, 5.489, 5.765], [-1.942, 1.376, 5.815], [-3.877, 9.542, 7.657], [-0.024, 4.09, 7.654], [-3.858, 4.124, 7.856], [-5.822, 8.22, 7.686], [-1.948, 2.721, 7.774], [-1.927, 8.219, 7.805], [0.084, 5.463, 9.536], [-3.935, 10.889, 9.586], [-5.862, 6.819, 9.579], [-3.9, 5.579, 9.764], [1.92, 6.888, 9.729], [-1.869, 6.914, 9.869], [0.054, 3.897, 11.349], [-3.885, 9.351, 11.623], [-6.092, 7.656, 11.777], [-4.19, 4.965, 12.134], [-1.644, 5.469, 12.126], [-1.452, 8.248, 12.081], [-2.059, 2.329, 12.229], [-0.123, 0.679, 12.674], [1.567, 4.841, 13.354], [-3.962, 7.251, 13.772], [-2.427, 10.093, 14.05], [-3.136, 4.228, 14.501], [-0.967, 6.976, 14.545], [0.8, 2.115, 14.746], [-0.606, 4.439, 14.833], [1.594, 7.225, 14.881], [-4.777, 9.284, 15.314], [1.143, 5.263, 16.548], [-2.738, 8.194, 16.588], [-4.732, 5.438, 16.587], [-0.917, 2.733, 16.935], [0.102, 8.065, 17.315], [-3.681, 10.932, 17.272], [-1.745, 5.511, 17.332], [-5.661, 8.119, 17.549], [1.92, 6.608, 19.293], [-1.811, 9.474, 19.291], [0.178, 4.101, 19.416], [-3.77, 6.743, 19.317], [-0.948, 6.721, 20.25], [-4.645, 9.501, 20.222], [-2.749, 4.006, 19.981], [-6.74, 6.725, 20.07], [1.133, 5.406, 22.244], [-2.832, 8.056, 22.31], [-0.948, 2.561, 21.917], [-4.668, 5.426, 21.915]]}, "structure_relaxed_in_r2scan": {"lattice_angstrom": [[3.869, 5.472, 0.0], [-7.738, 5.472, 0.0], [-1.018, -1.666, 38.742]], "species": ["Hf", "Hf", "Hf", "Hf", "Hf", "Hf", "Hf", "Hf", "Hf", "Hf", "Hf", "Hf", "P", "Al", "P", "P", "Hf", "P", "P", "Al", "P", "Al", "Al", "Al", "Al", "Al", "P", "P", "P", "Al", "P", "Al", "P", "Al", "P", "Al", "P", "Al", "P", "Al", "P", "Al", "P", "Al", "P", "Al", "P", "Al", "P", "Al", "P", "Al", "P", "Al", "P", "Al", "P", "Al", "P", "Al", "P", "Al", "P", "Al", "P", "Al", "P", "Al", "P", "Al", "P", "P", "P", "P", "Al", "Al", "Al", "Al", "Al", "P", "Al", "P", "P", "P", "Al", "Al", "P", "Hf", "Al", "Hf", "P", "Hf", "Hf", "Hf", "Hf", "Hf", "Hf", "P", "P", "P", "Hf", "Hf", "Hf", "Hf", "Hf", "Hf", "Hf", "Hf", "Hf", "Hf", "Hf", "Hf", "Hf", "Hf", "Hf", "Hf", "Hf", "Hf", "Hf", "Hf"], "cartesian_positions_angstrom": [[-2.731, 4.44, -16.007], [-4.814, 9.713, -15.946], [-6.358, 7.257, -15.736], [-0.895, 6.747, -15.709], [-0.75, 3.22, -14.088], [-2.996, 8.319, -13.98], [-4.459, 5.669, -13.816], [1.312, 5.563, -13.65], [-7.387, 5.783, -13.696], [-3.814, 2.816, -13.554], [-1.612, 6.096, -12.5], [-5.858, 7.873, -12.301], [0.039, 4.146, -11.687], [-1.767, 2.401, -11.634], [-4.376, 9.876, -11.792], [-3.41, 4.416, -11.591], [-1.948, 9.27, -11.306], [-5.848, 6.803, -9.842], [-1.883, 7.017, -9.798], [-0.004, 5.505, -9.714], [1.93, 6.848, -9.551], [-3.81, 5.625, -9.606], [-3.932, 10.933, -9.627], [-5.837, 8.135, -7.824], [-1.882, 8.244, -7.748], [-1.925, 2.789, -7.678], [0.014, 4.12, -7.778], [-3.839, 4.172, -7.72], [-3.887, 9.508, -7.744], [-3.867, 5.504, -5.779], [-1.912, 6.853, -5.824], [-7.743, 5.448, -5.814], [-5.822, 6.841, -5.827], [0.014, 5.465, -5.814], [-1.925, 1.367, -5.794], [-1.935, 8.208, -3.869], [-3.869, 4.104, -3.869], [1.935, 2.736, -3.869], [-3.869, 9.576, -3.869], [-1.935, 2.736, -3.869], [0.0, 4.104, -3.869], [-3.869, 5.472, -1.935], [-1.935, 6.84, -1.935], [-7.738, 5.472, -1.935], [-5.804, 6.84, -1.935], [0.0, 5.472, -1.935], [-1.935, 1.368, -1.935], [-1.935, 8.208, 0.0], [-3.869, 4.104, 0.0], [-5.804, 8.208, 0.0], [-3.869, 9.576, 0.0], [-1.935, 2.736, 0.0], [0.0, 4.104, 0.0], [-3.869, 5.472, 1.935], [-1.935, 6.84, 1.935], [-7.738, 5.472, 1.935], [-5.804, 6.84, 1.935], [0.0, 5.472, 1.935], [-1.935, 1.368, 1.935], [-1.935, 8.208, 3.869], [-3.869, 4.104, 3.869], [-5.804, 8.208, 3.869], [-3.869, 9.576, 3.869], [-1.935, 2.736, 3.869], [0.0, 4.104, 3.869], [-3.867, 5.462, 5.846], [-1.931, 6.853, 5.841], [-7.742, 5.475, 5.785], [-5.802, 6.825, 5.791], [-0.001, 5.49, 5.776], [-1.939, 1.382, 5.816], [-3.876, 9.546, 7.667], [-0.021, 4.086, 7.656], [-3.854, 4.137, 7.853], [-5.816, 8.212, 7.709], [-1.951, 2.722, 7.788], [-1.921, 8.23, 7.789], [0.104, 5.462, 9.536], [-3.919, 10.868, 9.625], [-5.866, 6.827, 9.612], [-3.896, 5.593, 9.769], [1.93, 6.88, 9.735], [-1.844, 6.918, 9.846], [0.079, 3.903, 11.358], [-3.852, 9.308, 11.657], [-6.056, 7.629, 11.84], [-4.215, 5.119, 12.173], [-1.663, 5.502, 12.081], [-1.37, 8.299, 12.108], [-1.992, 2.321, 12.262], [-0.127, 0.621, 12.631], [1.55, 4.83, 13.338], [-3.994, 7.223, 13.851], [-2.404, 10.128, 14.022], [-3.165, 4.212, 14.477], [-0.94, 7.023, 14.525], [0.638, 2.118, 14.705], [-0.625, 4.456, 14.789], [1.634, 7.207, 14.909], [-4.813, 9.278, 15.319], [1.087, 5.212, 16.562], [-2.668, 8.296, 16.583], [-4.774, 5.3, 16.631], [-0.905, 2.805, 16.987], [0.136, 7.998, 17.329], [-3.758, 10.918, 17.341], [-1.79, 5.576, 17.308], [-5.678, 8.024, 17.47], [1.936, 6.674, 19.38], [-1.796, 9.47, 19.309], [0.226, 4.136, 19.421], [-3.783, 6.788, 19.365], [-0.954, 6.734, 20.25], [-4.639, 9.541, 20.231], [-2.725, 4.058, 19.939], [-6.744, 6.742, 20.069], [1.133, 5.4, 22.328], [-2.826, 8.073, 22.359], [-0.923, 2.59, 21.946], [-4.677, 5.416, 21.898]]}}, {"contact_face": "(10-11)", "contact_strains_percent": [-1.2, -2.9], "area_angstrom2": 105.9, "formula": "Al66Hf72P72", "electron_barrier_eV": 0.38, "hole_barrier_eV": 1.87, "interface_energy_J_per_m2": -0.03, "rough_electron_barriers_at_the_semiconductors_upper_and_lower_faces_from_the_field_in_its_middle_eV": [0.52, 0.25], "depth_of_the_deepest_atom_whose_bonding_differs_from_the_bulks_angstrom": 3.8, "k_mesh": [4, 2, 1], "largest_force_eV_per_angstrom": 0.084, "relaxation_settled": true, "thickest_mixed_layer_angstrom": 3.9, "contact_atoms": 72, "contact_atoms_over_3.6_angstrom_from_the_semiconductors": 33, "structure_from_the_learned_potential": {"lattice_angstrom": [[-7.738, 5.472, 0.0], [-3.869, -10.944, 0.0], [0.659, -2.112, 40.805]], "species": ["Hf", "Hf", "Hf", "Hf", "Hf", "Hf", "Hf", "Hf", "Hf", "Hf", "Hf", "Hf", "Hf", "Hf", "Hf", "Hf", "Hf", "P", "Hf", "Hf", "Hf", "Hf", "P", "Hf", "P", "P", "Hf", "Al", "Al", "P", "Al", "P", "Al", "P", "Al", "Hf", "P", "Al", "Al", "P", "Al", "Al", "P", "Al", "P", "P", "P", "P", "P", "Al", "P", "Al", "P", "Al", "Al", "Al", "Al", "Al", "Al", "Al", "Al", "P", "P", "P", "P", "P", "Al", "P", "Al", "P", "Al", "P", "Al", "P", "Al", "P", "Al", "P", "Al", "P", "Al", "P", "Al", "P", "Al", "P", "Al", "P", "Al", "P", "Al", "P", "Al", "P", "Al", "P", "Al", "P", "Al", "P", "Al", "P", "Al", "P", "Al", "P", "Al", "P", "Al", "P", "Al", "P", "Al", "P", "Al", "P", "Al", "P", "Al", "P", "Al", "P", "Al", "P", "Al", "P", "Al", "P", "Al", "P", "Al", "P", "Al", "P", "Al", "P", "P", "P", "Al", "P", "P", "Al", "P", "Al", "Al", "Al", "Al", "P", "Al", "P", "P", "Al", "Al", "Hf", "P", "P", "Hf", "P", "P", "Hf", "Hf", "P", "Hf", "Hf", "Hf", "Hf", "Hf", "Hf", "Hf", "Al", "Hf", "P", "Al", "P", "Hf", "Hf", "Hf", "Hf", "Hf", "Hf", "Hf", "Hf", "Hf", "Hf", "Hf", "Hf", "Hf", "Hf", "Hf", "Hf", "Hf", "Hf", "Hf", "Hf", "Hf", "Hf", "Hf", "Hf", "Hf", "Hf", "Hf", "Hf", "Hf", "Hf", "Hf", "Hf", "Hf", "Hf", "Hf", "Hf"], "cartesian_positions_angstrom": [[-3.613, -8.232, -18.718], [-6.232, -6.186, -18.638], [-6.766, 1.09, -18.528], [-4.051, -0.69, -18.521], [-1.531, -2.654, -18.356], [-8.763, -4.281, -18.275], [-9.492, -0.275, -18.273], [-5.18, 3.604, -18.17], [-4.255, -3.787, -18.147], [-6.763, -1.877, -17.984], [-7.755, 5.261, -17.964], [-2.604, 1.803, -17.586], [-4.154, -6.483, -16.585], [-6.48, -4.35, -16.172], [-5.277, 0.336, -15.98], [-9.041, -2.199, -15.836], [-2.315, -0.737, -15.817], [-4.491, 2.843, -15.801], [-7.242, 2.948, -15.718], [-4.055, -9.253, -15.635], [-2.186, -4.479, -15.645], [-9.105, -5.581, -15.448], [-6.525, -1.882, -15.185], [-6.3, -7.212, -14.613], [-4.581, -4.997, -14.535], [-1.655, -2.608, -14.026], [-4.318, -2.541, -14.004], [-3.288, -6.922, -13.944], [-7.96, -0.324, -13.764], [-9.909, -3.766, -13.681], [-7.713, 4.954, -13.693], [-6.236, 1.364, -13.655], [-7.484, -3.599, -13.651], [-1.804, 1.302, -13.533], [-3.968, 0.343, -13.513], [-5.749, -5.283, -12.298], [-7.66, -6.961, -11.823], [-5.853, 2.702, -11.723], [-1.9, -2.452, -11.631], [-3.97, -1.216, -11.652], [-5.959, -2.582, -11.572], [-5.749, -8.39, -11.53], [-7.896, -1.272, -11.563], [-9.654, -2.821, -11.492], [-3.835, -6.909, -11.524], [-7.635, 4.23, -11.46], [-1.934, -3.978, -9.775], [-5.801, -4.18, -9.773], [-5.799, 1.423, -9.713], [-7.751, -5.606, -9.756], [-9.616, -4.162, -9.597], [-7.76, 0.103, -9.666], [-1.934, 1.306, -9.57], [-3.917, 0.025, -9.625], [-3.767, -5.442, -9.626], [-7.703, 5.494, -9.523], [-5.828, -2.749, -7.759], [-1.94, -2.719, -7.744], [-5.794, 2.732, -7.728], [-9.628, -2.723, -7.706], [-5.795, -8.207, -7.697], [-7.726, -1.332, -7.771], [-7.722, -6.856, -7.761], [-3.897, -1.392, -7.75], [-3.845, -6.848, -7.74], [-7.728, 4.081, -7.67], [-3.877, -0.009, -5.792], [-5.807, -4.112, -5.835], [-7.738, -5.478, -5.803], [-5.795, 1.363, -5.811], [-7.733, 5.482, -5.766], [-1.931, -4.106, -5.83], [-3.861, -5.469, -5.791], [-1.935, 1.356, -5.795], [-7.729, 0.003, -5.79], [-9.664, -4.104, -5.804], [-5.804, -8.208, -3.869], [-3.869, -1.368, -3.869], [-5.804, -2.736, -3.869], [-7.738, -6.84, -3.869], [-9.673, -2.736, -3.869], [-7.738, 4.104, -3.869], [-1.935, -2.736, -3.869], [-3.869, -6.84, -3.869], [-5.804, 2.736, -3.869], [-7.738, -1.368, -3.869], [-3.869, -5.472, -1.935], [-1.935, 1.368, -1.935], [-3.869, 0.0, -1.935], [-5.804, -4.104, -1.935], [-7.738, 0.0, -1.935], [-9.673, -4.104, -1.935], [-7.738, 5.472, -1.935], [-1.935, -4.104, -1.935], [-7.738, -5.472, -1.935], [-5.804, 1.368, -1.935], [-1.935, -2.736, 0.0], [-3.869, -6.84, 0.0], [-5.804, -8.208, 0.0], [-3.869, -1.368, 0.0], [-5.804, 2.736, 0.0], [-7.738, -1.368, 0.0], [-9.673, -2.736, 0.0], [-7.738, 4.104, 0.0], [-5.804, -2.736, 0.0], [-7.738, -6.84, 0.0], [-7.738, 5.472, 1.935], [-1.935, -4.104, 1.935], [-3.869, -5.472, 1.935], [-1.935, 1.368, 1.935], [-7.738, -5.472, 1.935], [-5.804, 1.368, 1.935], [-7.738, 0.0, 1.935], [-9.673, -4.104, 1.935], [-3.869, 0.0, 1.935], [-5.804, -4.104, 1.935], [-9.673, -2.736, 3.869], [-7.738, 4.104, 3.869], [-1.935, -2.736, 3.869], [-3.869, -6.84, 3.869], [-5.804, -2.736, 3.869], [-7.738, -6.84, 3.869], [-5.804, 2.736, 3.869], [-7.738, -1.368, 3.869], [-5.804, -8.208, 3.869], [-3.869, -1.368, 3.869], [-7.689, 0.028, 5.799], [-9.705, -4.1, 5.862], [-7.77, 5.474, 5.818], [-1.924, -4.158, 5.75], [-3.887, 0.045, 5.774], [-5.788, -4.214, 5.693], [-7.787, -5.464, 5.774], [-5.794, 1.451, 5.894], [-3.836, -5.534, 5.802], [-1.954, 1.396, 5.845], [-7.663, -1.397, 7.684], [-3.86, -1.343, 7.666], [-5.756, -2.709, 7.424], [-3.868, -6.924, 7.756], [-7.79, -6.664, 7.796], [-5.926, -8.118, 7.743], [-7.893, 4.119, 7.821], [-2.016, -2.808, 7.642], [-9.594, -2.743, 7.82], [-5.767, 2.781, 7.944], [-3.831, -5.426, 9.56], [-5.645, -3.933, 9.432], [-8.573, 5.341, 9.784], [-1.74, -4.441, 9.441], [-5.632, 0.776, 10.362], [-7.829, -0.672, 9.982], [-7.624, -5.286, 9.763], [-4.592, -1.682, 10.112], [-6.153, -9.038, 9.869], [-9.316, -3.464, 10.106], [-7.533, 2.531, 10.096], [-9.71, -6.757, 10.841], [-2.187, -1.738, 11.13], [-3.951, -8.826, 11.146], [-3.413, 0.529, 11.75], [-3.925, -6.311, 11.774], [-5.559, -4.266, 12.016], [-9.26, -1.884, 12.294], [-6.561, -7.201, 12.079], [-8.701, -4.982, 12.299], [-2.017, -4.229, 12.118], [-6.464, -0.65, 12.478], [-7.896, 4.623, 12.498], [-4.005, -2.135, 12.922], [-5.5, 2.442, 12.675], [-10.777, -4.014, 13.47], [-5.488, -9.5, 13.429], [-7.282, -2.985, 13.513], [-7.716, 2.238, 14.699], [-4.12, -7.092, 14.365], [-6.72, -5.35, 14.727], [-5.027, 0.365, 14.866], [-2.282, -1.182, 14.959], [-9.139, -3.475, 15.278], [-5.424, -2.596, 15.336], [-9.701, -6.377, 15.033], [-8.005, -0.739, 15.073], [-2.819, -4.272, 15.127], [-7.067, -8.216, 15.249], [-4.348, -9.901, 15.798], [-3.024, 0.545, 17.399], [-4.931, -4.93, 17.28], [-8.114, 4.073, 17.432], [-10.152, -1.342, 17.229], [-5.607, 2.34, 17.279], [-7.504, -3.04, 17.579], [-5.214, -7.872, 17.762], [-3.248, -2.478, 17.701], [-10.225, -4.361, 17.988], [-8.435, 1.099, 17.602], [-7.79, -6.105, 17.605], [-5.84, -0.644, 17.746], [-4.915, -10.283, 19.768], [-2.918, -4.819, 19.806], [-9.964, -6.736, 19.912], [-8.134, -1.158, 19.831], [-7.487, -8.402, 19.783], [-5.481, -2.946, 19.88], [-3.18, -7.854, 20.248], [-1.19, -2.354, 20.256], [-8.226, -4.252, 20.259], [-6.421, 1.27, 20.149], [-5.729, -5.953, 20.22], [-3.778, -0.468, 20.289]]}, "structure_relaxed_in_r2scan": {"lattice_angstrom": [[-7.738, 5.472, 0.0], [-3.869, -10.944, 0.0], [0.873, -1.913, 40.757]], "species": ["Hf", "Hf", "Hf", "Hf", "Hf", "Hf", "Hf", "Hf", "Hf", "Hf", "Hf", "Hf", "Hf", "Hf", "Hf", "Hf", "Hf", "P", "Hf", "Hf", "Hf", "Hf", "P", "Hf", "P", "P", "Hf", "Al", "Al", "P", "Al", "P", "Al", "P", "Al", "Hf", "P", "Al", "Al", "P", "Al", "Al", "P", "Al", "P", "P", "P", "P", "P", "Al", "P", "Al", "P", "Al", "Al", "Al", "Al", "Al", "Al", "Al", "Al", "P", "P", "P", "P", "P", "Al", "P", "Al", "P", "Al", "P", "Al", "P", "Al", "P", "Al", "P", "Al", "P", "Al", "P", "Al", "P", "Al", "P", "Al", "P", "Al", "P", "Al", "P", "Al", "P", "Al", "P", "Al", "P", "Al", "P", "Al", "P", "Al", "P", "Al", "P", "Al", "P", "Al", "P", "Al", "P", "Al", "P", "Al", "P", "Al", "P", "Al", "P", "Al", "P", "Al", "P", "Al", "P", "Al", "P", "Al", "P", "Al", "P", "Al", "P", "Al", "P", "P", "P", "Al", "P", "P", "Al", "P", "Al", "Al", "Al", "Al", "P", "Al", "P", "P", "Al", "Al", "Hf", "P", "P", "Hf", "P", "P", "Hf", "Hf", "P", "Hf", "Hf", "Hf", "Hf", "Hf", "Hf", "Hf", "Al", "Hf", "P", "Al", "P", "Hf", "Hf", "Hf", "Hf", "Hf", "Hf", "Hf", "Hf", "Hf", "Hf", "Hf", "Hf", "Hf", "Hf", "Hf", "Hf", "Hf", "Hf", "Hf", "Hf", "Hf", "Hf", "Hf", "Hf", "Hf", "Hf", "Hf", "Hf", "Hf", "Hf", "Hf", "Hf", "Hf", "Hf", "Hf", "Hf"], "cartesian_positions_angstrom": [[-3.648, -8.32, -18.641], [-6.566, -6.355, -18.205], [-6.98, 0.958, -18.479], [-4.177, -0.898, -18.44], [-1.667, -2.726, -18.442], [-8.784, -4.299, -18.292], [-9.597, -0.352, -18.299], [-5.494, 3.444, -18.274], [-4.509, -3.938, -18.154], [-6.864, -1.945, -17.923], [-7.855, 5.212, -17.925], [-2.669, 1.577, -17.772], [-4.18, -6.419, -16.554], [-6.582, -4.269, -15.921], [-5.324, 0.358, -15.963], [-9.121, -2.147, -15.787], [-2.353, -0.618, -15.685], [-4.336, 2.95, -16.096], [-7.27, 2.928, -15.694], [-4.158, -9.171, -15.709], [-2.151, -4.471, -15.684], [-9.334, -5.637, -15.719], [-6.56, -1.826, -15.134], [-6.402, -7.097, -14.528], [-4.515, -4.909, -14.525], [-1.644, -2.565, -14.068], [-4.28, -2.476, -14.031], [-3.389, -6.907, -13.892], [-7.877, -0.261, -13.782], [-9.961, -3.788, -13.788], [-7.598, 5.027, -13.734], [-6.174, 1.453, -13.653], [-7.916, -4.918, -13.335], [-1.851, 1.323, -13.605], [-4.004, 0.356, -13.437], [-5.49, -5.284, -12.235], [-7.609, -6.969, -11.773], [-5.833, 2.753, -11.701], [-1.916, -2.422, -11.678], [-3.999, -1.201, -11.617], [-5.987, -2.661, -11.683], [-5.67, -8.392, -11.604], [-7.826, -1.251, -11.598], [-9.48, -2.9, -11.603], [-3.704, -6.998, -11.44], [-7.64, 4.258, -11.503], [-1.905, -3.957, -9.801], [-5.742, -4.133, -9.733], [-5.784, 1.445, -9.706], [-7.662, -5.564, -9.771], [-9.55, -4.156, -9.635], [-7.733, 0.104, -9.698], [-1.903, 1.338, -9.6], [-3.89, 0.056, -9.636], [-3.725, -5.425, -9.619], [-7.664, 5.524, -9.568], [-5.798, -2.733, -7.771], [-1.917, -2.701, -7.773], [-5.773, 2.754, -7.739], [-9.599, -2.723, -7.743], [-5.769, -8.193, -7.717], [-7.705, -1.316, -7.777], [-7.694, -6.839, -7.763], [-3.871, -1.364, -7.748], [-3.814, -6.838, -7.732], [-7.707, 4.11, -7.692], [-3.859, 0.0, -5.802], [-5.791, -4.096, -5.827], [-7.719, -5.473, -5.816], [-5.784, 1.375, -5.809], [-7.717, 5.487, -5.782], [-1.917, -4.088, -5.834], [-3.846, -5.461, -5.799], [-1.918, 1.37, -5.797], [-7.719, 0.008, -5.806], [-9.646, -4.094, -5.809], [-5.804, -8.208, -3.869], [-3.869, -1.368, -3.869], [-5.804, -2.736, -3.869], [-7.738, -6.84, -3.869], [-9.673, -2.736, -3.869], [-7.738, 4.104, -3.869], [-1.935, -2.736, -3.869], [-3.869, -6.84, -3.869], [-5.804, 2.736, -3.869], [-7.738, -1.368, -3.869], [-3.869, -5.472, -1.935], [-1.935, 1.368, -1.935], [-3.869, 0.0, -1.935], [-5.804, -4.104, -1.935], [-7.738, 0.0, -1.935], [-9.673, -4.104, -1.935], [-7.738, 5.472, -1.935], [-1.935, -4.104, -1.935], [-7.738, -5.472, -1.935], [-5.804, 1.368, -1.935], [-1.935, -2.736, 0.0], [-3.869, -6.84, 0.0], [-5.804, -8.208, 0.0], [-3.869, -1.368, 0.0], [-5.804, 2.736, 0.0], [-7.738, -1.368, 0.0], [-9.673, -2.736, 0.0], [-7.738, 4.104, 0.0], [-5.804, -2.736, 0.0], [-7.738, -6.84, 0.0], [-7.738, 5.472, 1.935], [-1.935, -4.104, 1.935], [-3.869, -5.472, 1.935], [-1.935, 1.368, 1.935], [-7.738, -5.472, 1.935], [-5.804, 1.368, 1.935], [-7.738, 0.0, 1.935], [-9.673, -4.104, 1.935], [-3.869, 0.0, 1.935], [-5.804, -4.104, 1.935], [-9.673, -2.736, 3.869], [-7.738, 4.104, 3.869], [-1.935, -2.736, 3.869], [-3.869, -6.84, 3.869], [-5.804, -2.736, 3.869], [-7.738, -6.84, 3.869], [-5.804, 2.736, 3.869], [-7.738, -1.368, 3.869], [-5.804, -8.208, 3.869], [-3.869, -1.368, 3.869], [-7.677, 0.021, 5.827], [-9.715, -4.093, 5.852], [-7.782, 5.48, 5.824], [-1.916, -4.165, 5.743], [-3.903, 0.044, 5.795], [-5.789, -4.233, 5.665], [-7.798, -5.456, 5.776], [-5.8, 1.472, 5.902], [-3.83, -5.535, 5.809], [-1.968, 1.398, 5.834], [-7.638, -1.431, 7.687], [-3.877, -1.39, 7.645], [-5.754, -2.763, 7.425], [-3.867, -6.926, 7.743], [-7.775, -6.645, 7.786], [-5.92, -8.115, 7.743], [-7.924, 4.13, 7.804], [-2.024, -2.828, 7.655], [-9.595, -2.738, 7.821], [-5.774, 2.857, 7.925], [-3.837, -5.465, 9.584], [-5.666, -3.99, 9.447], [-8.505, 5.36, 9.797], [-1.723, -4.509, 9.397], [-5.64, 0.759, 10.36], [-7.788, -0.752, 10.01], [-7.654, -5.296, 9.778], [-4.648, -1.694, 10.103], [-6.144, -9.008, 9.886], [-9.344, -3.455, 10.105], [-7.518, 2.484, 10.058], [-9.737, -6.802, 10.837], [-2.227, -1.732, 11.038], [-3.971, -8.777, 11.173], [-3.451, 0.511, 11.724], [-3.888, -6.233, 11.84], [-5.569, -4.263, 12.076], [-9.266, -1.901, 12.312], [-6.562, -7.2, 12.071], [-8.741, -5.051, 12.324], [-1.85, -4.233, 12.117], [-6.414, -0.748, 12.484], [-7.972, 4.591, 12.474], [-3.896, -2.161, 12.884], [-5.548, 2.416, 12.67], [-10.837, -4.061, 13.484], [-5.538, -9.505, 13.412], [-7.343, -3.042, 13.552], [-7.719, 2.231, 14.802], [-4.202, -7.135, 14.396], [-6.785, -5.369, 14.815], [-5.005, 0.355, 14.874], [-2.303, -1.193, 15.014], [-9.233, -3.467, 15.326], [-5.398, -2.624, 15.272], [-9.782, -6.348, 15.033], [-8.006, -0.741, 15.024], [-2.822, -4.296, 15.086], [-7.062, -8.235, 15.293], [-4.392, -9.91, 15.784], [-2.992, 0.555, 17.48], [-4.908, -4.936, 17.282], [-8.108, 4.088, 17.473], [-10.117, -1.339, 17.303], [-5.594, 2.367, 17.262], [-7.466, -3.019, 17.507], [-5.163, -7.858, 17.731], [-3.242, -2.494, 17.679], [-10.239, -4.36, 18.051], [-8.422, 1.11, 17.61], [-7.786, -6.089, 17.684], [-5.809, -0.625, 17.709], [-4.923, -10.204, 19.921], [-2.878, -4.796, 19.826], [-9.919, -6.704, 19.936], [-8.084, -1.141, 19.758], [-7.436, -8.375, 19.801], [-5.438, -2.927, 19.833], [-3.205, -7.789, 20.323], [-1.187, -2.289, 20.258], [-8.182, -4.191, 20.22], [-6.372, 1.282, 20.034], [-5.675, -5.985, 20.244], [-3.764, -0.478, 20.31]]}}, {"contact_face": "(10-11)", "contact_strains_percent": [-3.2, -4.9], "area_angstrom2": 84.7, "formula": "Al56Hf61P61", "electron_barrier_eV": 0.4, "hole_barrier_eV": 1.86, "interface_energy_J_per_m2": -0.11, "rough_electron_barriers_at_the_semiconductors_upper_and_lower_faces_from_the_field_in_its_middle_eV": [0.48, 0.31], "k_mesh": [4, 4, 1], "largest_force_eV_per_angstrom": 0.057, "relaxation_settled": true, "thickest_mixed_layer_angstrom": 2.7, "contact_atoms": 61, "contact_atoms_over_3.6_angstrom_from_the_semiconductors": 28, "structure_from_the_learned_potential": {"lattice_angstrom": [[7.738, 5.472, 0.0], [-7.738, 5.472, 0.0], [3.26, -0.858, 42.853]], "species": ["Hf", "Hf", "Hf", "Hf", "Hf", "Hf", "Hf", "Hf", "Hf", "Hf", "P", "P", "Hf", "Hf", "Hf", "Hf", "Hf", "Hf", "Hf", "Hf", "Hf", "P", "Hf", "P", "P", "Hf", "Al", "Al", "Al", "Al", "Al", "Al", "P", "P", "Al", "P", "P", "Al", "P", "P", "P", "P", "Al", "Al", "Al", "Al", "Al", "Al", "Al", "Al", "P", "P", "P", "P", "Al", "P", "Al", "P", "Al", "P", "Al", "P", "Al", "P", "Al", "P", "Al", "P", "Al", "P", "Al", "P", "Al", "P", "Al", "P", "Al", "P", "Al", "P", "Al", "P", "Al", "P", "Al", "P", "Al", "P", "Al", "P", "Al", "P", "Al", "P", "Al", "P", "Al", "P", "Al", "P", "Al", "P", "Al", "P", "Al", "P", "Al", "P", "Al", "P", "P", "P", "P", "P", "Al", "Al", "Al", "Al", "Al", "Al", "P", "Al", "Al", "P", "P", "P", "P", "P", "Al", "P", "P", "Al", "Al", "Al", "Hf", "P", "P", "P", "Hf", "Hf", "Hf", "Hf", "Hf", "Hf", "Hf", "P", "Hf", "Hf", "Hf", "Hf", "Hf", "Hf", "Hf", "Hf", "Hf", "Hf", "Hf", "Hf", "Hf", "Hf", "Hf", "Hf", "Hf", "Hf", "Hf", "Hf", "Hf", "Hf", "Hf", "Hf", "Hf", "Hf", "Hf", "Hf", "Hf", "Hf", "Hf", "Hf"], "cartesian_positions_angstrom": [[-3.661, 4.826, -18.562], [5.574, 4.906, -18.532], [-0.598, 4.877, -18.513], [2.522, 4.834, -18.474], [0.982, 10.451, -18.499], [2.321, 7.694, -18.318], [-3.666, 7.695, -18.16], [-2.118, 2.332, -18.203], [-0.625, 7.759, -18.067], [1.048, 2.512, -17.598], [-4.149, 3.349, -16.413], [-1.88, 9.354, -16.145], [4.216, 6.269, -15.959], [-0.48, 0.701, -15.929], [1.03, 5.552, -15.811], [0.799, 8.826, -15.748], [-4.987, 5.814, -15.746], [3.287, 3.469, -15.696], [-1.788, 3.996, -15.639], [-1.845, 7.18, -14.779], [0.783, 2.765, -14.104], [-1.881, 1.88, -13.945], [3.252, 8.247, -13.916], [0.766, 7.288, -13.66], [-4.475, 7.352, -13.627], [5.778, 4.672, -13.646], [-6.707, 5.203, -13.595], [2.805, 5.252, -13.579], [-3.266, 5.249, -13.414], [-0.496, 5.215, -13.387], [-1.946, 7.904, -11.991], [-1.916, 2.582, -11.602], [-0.141, 9.835, -11.632], [4.001, 4.373, -11.618], [2.293, 2.748, -11.542], [0.091, 3.878, -11.555], [-3.903, 3.928, -11.549], [1.589, 8.239, -11.519], [-1.923, 6.805, -9.827], [-5.732, 6.823, -9.67], [1.88, 6.827, -9.662], [5.813, 6.867, -9.593], [0.001, 5.403, -9.672], [-3.849, 5.415, -9.651], [0.002, 11.014, -9.624], [3.885, 5.546, -9.613], [-1.927, 8.189, -7.814], [1.961, 2.732, -7.721], [1.917, 8.205, -7.715], [-1.927, 2.766, -7.682], [3.883, 4.099, -7.753], [-0.001, 9.575, -7.756], [0.018, 4.095, -7.72], [-3.873, 4.091, -7.712], [-3.866, 5.484, -5.784], [1.945, 6.832, -5.804], [-0.004, -0.009, -5.795], [-1.93, 6.851, -5.85], [0.004, 5.482, -5.787], [-1.931, 1.358, -5.798], [3.879, 5.462, -5.794], [1.931, 1.36, -5.806], [-1.935, 8.208, -3.869], [-3.869, 4.104, -3.869], [1.935, 2.736, -3.869], [0.0, 9.576, -3.869], [1.935, 8.208, -3.869], [0.0, 4.104, -3.869], [-1.935, 2.736, -3.869], [3.869, 4.104, -3.869], [-7.738, 5.472, -1.935], [-1.935, 6.84, -1.935], [3.869, 5.472, -1.935], [1.935, 1.368, -1.935], [-3.869, 5.472, -1.935], [1.935, 6.84, -1.935], [0.0, 5.472, -1.935], [-1.935, 1.368, -1.935], [1.935, 2.736, 0.0], [0.0, 9.576, 0.0], [-1.935, 2.736, 0.0], [3.869, 4.104, 0.0], [-1.935, 8.208, 0.0], [-3.869, 4.104, 0.0], [1.935, 8.208, 0.0], [0.0, 4.104, 0.0], [3.869, 5.472, 1.935], [1.935, 1.368, 1.935], [0.0, 5.472, 1.935], [-1.935, 1.368, 1.935], [-7.738, 5.472, 1.935], [-1.935, 6.84, 1.935], [-3.869, 5.472, 1.935], [1.935, 6.84, 1.935], [-1.935, 2.736, 3.869], [3.869, 4.104, 3.869], [1.935, 8.208, 3.869], [0.0, 4.104, 3.869], [1.935, 2.736, 3.869], [0.0, 9.576, 3.869], [-1.935, 8.208, 3.869], [-3.869, 4.104, 3.869], [0.01, 5.479, 5.797], [-1.939, 1.371, 5.794], [-3.887, 5.481, 5.797], [1.943, 6.844, 5.829], [3.87, 5.472, 5.772], [-5.82, 6.844, 5.835], [-0.009, 0.0, 5.775], [-1.937, 6.834, 5.855], [3.866, 4.079, 7.678], [-0.01, 9.557, 7.689], [0.01, 4.107, 7.74], [-3.892, 4.111, 7.742], [-1.942, 2.782, 7.684], [1.916, 8.198, 7.78], [-1.94, 8.189, 7.813], [1.938, 2.72, 7.795], [3.823, 5.527, 9.516], [0.035, 10.997, 9.54], [5.797, 6.825, 9.548], [0.054, 5.451, 9.664], [-3.952, 5.459, 9.665], [1.919, 6.888, 9.782], [-5.81, 6.901, 9.815], [-1.946, 6.763, 9.884], [3.883, 4.086, 11.285], [-0.038, 9.55, 11.314], [-1.951, 2.577, 11.51], [0.031, 4.04, 11.646], [-3.934, 4.045, 11.649], [-1.957, 8.296, 11.886], [1.807, 8.215, 11.848], [2.049, 2.765, 11.916], [-1.949, 5.454, 12.293], [5.76, 6.506, 13.314], [2.48, 6.541, 13.51], [-6.435, 6.531, 13.546], [4.128, 4.638, 13.717], [-0.348, 10.115, 13.743], [-4.547, 5.067, 14.113], [0.634, 5.033, 14.114], [-1.986, 7.489, 14.677], [4.222, 7.951, 14.786], [-0.444, 2.472, 14.796], [-1.967, 4.794, 14.913], [1.109, 8.016, 15.011], [2.665, 2.564, 15.025], [5.762, 5.896, 16.355], [2.679, 5.817, 16.47], [-6.625, 5.814, 16.474], [-0.388, 5.901, 16.866], [-3.549, 5.898, 16.873], [-0.498, 8.849, 17.312], [4.294, 3.378, 17.297], [-1.979, 3.324, 17.304], [2.664, 8.775, 17.32], [1.115, 3.301, 17.334], [1.132, 7.052, 19.326], [-1.983, 7.06, 19.38], [4.22, 6.989, 19.227], [-0.445, 1.511, 19.22], [-5.06, 7.056, 19.318], [1.136, 9.991, 19.706], [5.746, 4.498, 19.737], [-3.528, 4.486, 19.752], [-0.434, 4.491, 19.734], [2.668, 4.51, 19.698], [2.677, 8.266, 21.873], [-0.416, 8.28, 21.829], [-1.983, 2.781, 21.796], [1.128, 2.798, 21.777], [-3.524, 8.22, 21.958], [-5.08, 5.724, 22.211], [7.297, 5.726, 22.174], [-1.937, 5.724, 22.233], [1.114, 5.726, 22.236], [4.187, 5.682, 22.133]]}, "structure_relaxed_in_r2scan": {"lattice_angstrom": [[7.738, 5.472, 0.0], [-7.738, 5.472, 0.0], [3.263, -0.804, 42.814]], "species": ["Hf", "Hf", "Hf", "Hf", "Hf", "Hf", "Hf", "Hf", "Hf", "Hf", "P", "P", "Hf", "Hf", "Hf", "Hf", "Hf", "Hf", "Hf", "Hf", "Hf", "P", "Hf", "P", "P", "Hf", "Al", "Al", "Al", "Al", "Al", "Al", "P", "P", "Al", "P", "P", "Al", "P", "P", "P", "P", "Al", "Al", "Al", "Al", "Al", "Al", "Al", "Al", "P", "P", "P", "P", "Al", "P", "Al", "P", "Al", "P", "Al", "P", "Al", "P", "Al", "P", "Al", "P", "Al", "P", "Al", "P", "Al", "P", "Al", "P", "Al", "P", "Al", "P", "Al", "P", "Al", "P", "Al", "P", "Al", "P", "Al", "P", "Al", "P", "Al", "P", "Al", "P", "Al", "P", "Al", "P", "Al", "P", "Al", "P", "Al", "P", "Al", "P", "Al", "P", "P", "P", "P", "P", "Al", "Al", "Al", "Al", "Al", "Al", "P", "Al", "Al", "P", "P", "P", "P", "P", "Al", "P", "P", "Al", "Al", "Al", "Hf", "P", "P", "P", "Hf", "Hf", "Hf", "Hf", "Hf", "Hf", "Hf", "P", "Hf", "Hf", "Hf", "Hf", "Hf", "Hf", "Hf", "Hf", "Hf", "Hf", "Hf", "Hf", "Hf", "Hf", "Hf", "Hf", "Hf", "Hf", "Hf", "Hf", "Hf", "Hf", "Hf", "Hf", "Hf", "Hf", "Hf", "Hf", "Hf", "Hf", "Hf", "Hf"], "cartesian_positions_angstrom": [[-3.649, 4.883, -18.529], [5.525, 4.947, -18.58], [-0.58, 4.907, -18.498], [2.497, 4.852, -18.539], [0.971, 10.445, -18.536], [2.335, 7.742, -18.359], [-3.698, 7.764, -18.197], [-2.121, 2.367, -18.246], [-0.633, 7.802, -18.116], [1.013, 2.552, -17.488], [-4.191, 3.393, -16.406], [-1.865, 9.337, -16.194], [4.231, 6.307, -15.946], [-0.516, 0.698, -15.897], [1.025, 5.556, -15.77], [0.786, 8.829, -15.741], [-5.016, 5.835, -15.704], [3.3, 3.497, -15.688], [-1.768, 3.992, -15.653], [-1.857, 7.187, -14.822], [0.8, 2.779, -14.103], [-1.91, 1.89, -13.984], [3.21, 8.271, -13.927], [0.738, 7.258, -13.69], [-4.432, 7.358, -13.666], [5.762, 4.626, -13.681], [-6.779, 5.269, -13.586], [2.855, 5.313, -13.584], [-3.286, 5.274, -13.388], [-0.49, 5.238, -13.358], [-1.855, 7.9, -11.981], [-1.926, 2.58, -11.64], [-0.097, 9.78, -11.626], [3.963, 4.33, -11.63], [2.265, 2.682, -11.58], [0.087, 3.867, -11.544], [-3.913, 3.915, -11.538], [1.615, 8.166, -11.55], [-1.92, 6.813, -9.819], [-5.735, 6.816, -9.662], [1.883, 6.815, -9.652], [5.812, 6.856, -9.617], [-0.005, 5.398, -9.688], [-3.842, 5.416, -9.672], [0.006, 10.998, -9.644], [3.882, 5.527, -9.645], [-1.927, 8.194, -7.826], [1.964, 2.733, -7.735], [1.917, 8.207, -7.73], [-1.927, 2.755, -7.708], [3.884, 4.106, -7.75], [-0.002, 9.581, -7.749], [0.014, 4.092, -7.724], [-3.869, 4.093, -7.722], [-3.864, 5.479, -5.8], [1.942, 6.836, -5.802], [-0.002, -0.006, -5.803], [-1.931, 6.854, -5.845], [0.002, 5.478, -5.802], [-1.931, 1.363, -5.796], [3.879, 5.464, -5.805], [1.934, 1.365, -5.803], [-1.935, 8.208, -3.869], [-3.869, 4.104, -3.869], [1.935, 2.736, -3.869], [0.0, 9.576, -3.869], [1.935, 8.208, -3.869], [0.0, 4.104, -3.869], [-1.935, 2.736, -3.869], [3.869, 4.104, -3.869], [-7.738, 5.472, -1.935], [-1.935, 6.84, -1.935], [3.869, 5.472, -1.935], [1.935, 1.368, -1.935], [-3.869, 5.472, -1.935], [1.935, 6.84, -1.935], [0.0, 5.472, -1.935], [-1.935, 1.368, -1.935], [1.935, 2.736, 0.0], [0.0, 9.576, 0.0], [-1.935, 2.736, 0.0], [3.869, 4.104, 0.0], [-1.935, 8.208, 0.0], [-3.869, 4.104, 0.0], [1.935, 8.208, 0.0], [0.0, 4.104, 0.0], [3.869, 5.472, 1.935], [1.935, 1.368, 1.935], [0.0, 5.472, 1.935], [-1.935, 1.368, 1.935], [-7.738, 5.472, 1.935], [-1.935, 6.84, 1.935], [-3.869, 5.472, 1.935], [1.935, 6.84, 1.935], [-1.935, 2.736, 3.869], [3.869, 4.104, 3.869], [1.935, 8.208, 3.869], [0.0, 4.104, 3.869], [1.935, 2.736, 3.869], [0.0, 9.576, 3.869], [-1.935, 8.208, 3.869], [-3.869, 4.104, 3.869], [0.015, 5.478, 5.813], [-1.936, 1.376, 5.791], [-3.884, 5.479, 5.816], [1.944, 6.85, 5.832], [3.872, 5.471, 5.782], [-5.814, 6.849, 5.841], [-0.004, -0.001, 5.788], [-1.933, 6.838, 5.854], [3.871, 4.08, 7.678], [-0.004, 9.56, 7.694], [0.03, 4.105, 7.751], [-3.896, 4.11, 7.759], [-1.933, 2.794, 7.691], [1.912, 8.187, 7.814], [-1.935, 8.191, 7.831], [1.957, 2.705, 7.836], [3.829, 5.543, 9.518], [0.058, 11.007, 9.552], [5.811, 6.822, 9.527], [0.08, 5.427, 9.703], [-3.956, 5.434, 9.715], [1.923, 6.892, 9.822], [-5.79, 6.904, 9.869], [-1.936, 6.735, 9.865], [3.918, 4.043, 11.221], [-0.043, 9.505, 11.273], [-1.932, 2.532, 11.508], [0.031, 3.988, 11.654], [-3.905, 3.986, 11.682], [-1.947, 8.287, 11.88], [1.786, 8.228, 11.949], [2.108, 2.798, 12.035], [-1.936, 5.451, 12.252], [5.773, 6.471, 13.3], [2.459, 6.426, 13.531], [-6.444, 6.432, 13.616], [4.122, 4.58, 13.667], [-0.338, 10.048, 13.715], [-4.518, 5.022, 14.162], [0.625, 4.93, 14.154], [-1.989, 7.496, 14.624], [4.18, 7.896, 14.694], [-0.434, 2.406, 14.792], [-1.961, 4.796, 14.874], [1.044, 7.872, 14.977], [2.697, 2.472, 14.986], [5.738, 5.921, 16.318], [2.703, 5.856, 16.5], [-6.651, 5.845, 16.51], [-0.416, 5.928, 16.855], [-3.536, 5.926, 16.88], [-0.52, 8.869, 17.266], [4.315, 3.401, 17.221], [-2.018, 3.346, 17.26], [2.647, 8.829, 17.261], [1.128, 3.354, 17.287], [1.139, 7.09, 19.259], [-2.0, 7.106, 19.356], [4.202, 7.047, 19.202], [-0.45, 1.582, 19.137], [-5.074, 7.095, 19.264], [1.109, 10.038, 19.681], [5.727, 4.569, 19.698], [-3.552, 4.522, 19.716], [-0.431, 4.539, 19.695], [2.695, 4.544, 19.693], [2.664, 8.331, 21.819], [-0.434, 8.358, 21.747], [-1.976, 2.872, 21.737], [1.13, 2.877, 21.718], [-3.531, 8.256, 21.966], [-5.087, 5.794, 22.182], [7.295, 5.828, 22.098], [-1.941, 5.806, 22.224], [1.104, 5.801, 22.192], [4.197, 5.746, 22.114]]}}], "notes_on_the_results": {"notes": ["in cells 1, 2, 3 and 4 the two interfaces together are rich in the semiconductor's anions, as the search could choose among a face's endings and add atoms; a real contact with fewer to draw on could have another barrier", "in all of its cells the two crystals have mixed, so the interface isn't abrupt: the barrier there is that of the mixed layer found, and not of the contact's own crystal and face, and the interface energy includes the heat of that reaction, as far as this thin cell and short search let it go", "the search could add or remove atoms at the chemical potentials given, as if from a reservoir, and the interface energy includes what that gained; had the two crystals been their only source, with pure elements left over, the same cells would give 0.20 J/m², or less if those elements reacted in turn"]}, "run_times": ["structure search with the learned potential PET-MAD, 6 runs (120 to 238 atoms): 332 to 1,093 s each on 16 vCPUs (AMD EPYC, Intel Xeon).", "r²SCAN relaxation in our DFT code, 4 runs (120 to 210 atoms): 226 to 920 s each on 16 vCPUs (AMD EPYC, Intel Xeon).", "r²SCAN single point in our DFT code (168 atoms): 1,200 s on 16 vCPUs (AMD EPYC).", "r²SCAN single point in our DFT code, 3 runs (120 to 210 atoms): 356 to 593 s each on 16 vCPUs (AMD EPYC, Intel Xeon)."]}